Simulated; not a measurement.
{"formula": "BaNiO3", "space_group": "P6_3/mmc", "property": "core-level binding energy in X-ray photoemission", "of": {"line": "O 1s"}, "method": {"name": "HSE06 without the valence electrons' spin–orbit coupling, with a core electron taken out of one atom in a supercell of 60 atoms, and the valence electrons relaxed (ΔSCF)", "program": "dft", "known_error": "In our tests without moments, this calculation in HSE06 missed 25 measured lines of B to Ti by 0.45 eV on average, mostly on the low side."}, "notes": ["The hole leaves the supercell charged. The DFT code adds 0.41 eV for its periodic images, with the electrons' permittivity of 4.4 to 7.8 that it gives in r²SCAN.", "Counted from the valence band's top, an energy tells as much of that top as of the atom's charge, and a spectrum that is counted from the Fermi level would lie higher.", "The energies are the calculation's own, with no measured line to set their scale. In the supercell, the DFT code's search for a lower state of the electrons was off. Satellites, vibrations and surfaces are left out.", "The remaining notes are on the crystal's structure and ground state.", "In a compound of low-spin Fe, Co or Ni without moments, the gap in r²SCAN+U can be too wide as well as too narrow."], "values": {"binding_energy_from_the_valence_band_top_eV": 526.24, "counted_from": "the valence band's top"}, "structure": {"cell": {"a": 5.65, "c": 4.779}, "sites": [["Ba", "2c", "1/3", "2/3", 0.25], ["Ni", "2a", 0, 0, 0], ["O", "6h", 0.8531, 0.7062, 0.25]], "relaxed_in": "r²SCAN+U (U = 2.4 eV on Ni)", "starting_structure": "a calculated one from the Materials Project"}, "ground_state": {"method": "r²SCAN+U", "program": "dft", "energy_above_hull_meV_per_atom": 0, "magnetic_order": "none"}, "notes_on_the_results": {"notes": ["The same calculation in plain r²SCAN gives 528.09 eV. Part of that difference is the core's own, and alike in all of the element's crystals.", "The remaining notes are on the crystal's structure and ground state.", "The crystal's relaxation began in space group P6_3mc with 10 atoms in the primitive cell, and ended within 0.03 Å of the higher symmetry of space group P6_3/mmc."]}, "run_times": {"this_property": ["HSE06 single point (10 atoms, 162 k-points): 17 s on 16 vCPUs (AMD EPYC).", "r²SCAN DFPT permittivity and Born charges with their ground state (10 atoms, 150 k-points, 150-point k-mesh for the density and further k-points of its own for the field's response): 8 s on 16 vCPUs (AMD EPYC).", "pydefect, image-charge correction: 2 s on 4 vCPUs (AMD EPYC).", "HSE06 ΔSCF core-level binding energy from a ground state and a spin-polarised core-hole run (60 atoms, 3×3×3 k-mesh): 90 min on 32 vCPUs (AMD EPYC).", "r²SCAN+U single point (10 atoms, 162 k-points): 10 s on 4 vCPUs (AMD EPYC).", "r²SCAN single point (10 atoms, 162 k-points): 7 s on 4 vCPUs (AMD EPYC).", "r²SCAN ΔSCF core-level binding energy from a ground state and a spin-polarised core-hole run (60 atoms, 3×3×3 k-mesh): 2.7 min on 16 vCPUs (AMD EPYC).", "Together these used 49 vCPU-hours."]}}